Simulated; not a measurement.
{"formula": "ZrCo2Si2", "space_group": "I4/mmm", "property": "surface energy and work function", "of": {"face": "(1 0 3)", "termination": "Co, with Si at 0.29 Å beneath it as cut"}, "method": {"name": "r²SCAN on a slab", "program": "dft", "known_error": "In our r²SCAN tests, work functions were 0.2 eV too low on average and up to 0.7 (37 faces of 16 crystals), and five elements' mean surface energies within 21% of measurement; compounds' are untested."}, "notes": ["The slab has no spin, so any moment that Co would take up at the face is left out.", "The surface stress is rough: in our test on one face of a metal, it went from 0.8 to 1.9 N/m with the mesh and the thickness.", "The cut breaks 21.9 Zr–Co (3.04 Å), 14.6 Zr–Si (2.88 Å), 7.3 Co–Co (2.63 Å), 7.3 Co–Si (2.22 Å), 3.7 Si–Si (2.36 Å) and 3.7 Zr–Zr (3.72 Å) bonds per nm², for the two new faces together.", "The slab is bare and stoichiometric. A learned potential (PET-OMat) chose its cut and starting positions, from which r²SCAN relaxed it. A reconstruction may have been missed, and no other thickness was tried."], "values": {"surface_energy_J_per_m2": 2.18, "work_function_eV": 4.5, "tensile_surface_stress_averaged_over_directions_N_per_m": 0.4, "outer_atoms_move_out_from_slab_middle_A": {"Co": -0.24}}, "structure": {"cell": {"a": 3.72, "c": 9.598}, "sites": [["Zr", "2a", 0, 0, 0], ["Co", "4d", 0, 0.5, 0.25], ["Si", "4e", 0, 0, 0.3772]], "relaxed_in": "r²SCAN", "starting_structure": "a calculated one from the Materials Project", "slab": {"atoms": 30, "thickness_A": 14.6, "surface_cell": {"a": 3.72, "b": 7.59, "gamma": 104.2}}}, "ground_state": {"method": "r²SCAN", "program": "dft", "energy_above_hull_meV_per_atom": 0, "magnetic_order": "none"}, "run_times": {"this_property": ["The learned potential PET-OMat, first guess at the structure, which DFT may not use (5 atoms): 10 s on 4 vCPUs (AMD EPYC).", "The learned potential PET-OMat, screening and relaxations of candidate slabs, 3 runs (at most 112 atoms): from 34 s (1 face) to 94 s (13 faces) on 16 vCPUs, summing to 2.9 min.", "r²SCAN relaxation in a fixed cell, 5 runs (cell with vacuum): from 14 s (15 atoms, 100 k-points, 5 steps) to 80 s (50 atoms, 40 k-points, 5 steps) on 16 vCPUs (AMD EPYC), summing to 4.1 min.", "r²SCAN single point, 4 runs: from 26 s (15 atoms, 225 k-points, cell with vacuum) to 91 s (5 atoms, 3,240 k-points) on 4 vCPUs (AMD EPYC), summing to 3.1 min.", "r²SCAN single point, 6 runs: from 19 s (10 atoms, 1,710 k-points) to 90 s (50 atoms, 90 k-points, cell with vacuum) on 16 vCPUs (AMD EPYC), summing to 5.3 min.", "Together these used 3.5 vCPU-hours.", "These runs were for 5 cuts of its faces together."]}}